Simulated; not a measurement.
{"formula": "CaAtCl", "space_group": "C2/m", "property": "relaxed structure and formation energy", "method": {"name": "r²SCAN+rVV10", "program": "our DFT code", "known_error": "On layered crystals in our tests, it missed measured formation enthalpies by 0.08 eV per atom and volumes by 1.9% on average."}, "notes": ["The values with spin–orbit coupling rest on a further run, with no atom moved. All the others leave it out. In our tests on six compounds, our DFT code and VASP differed by 0.01 eV per atom on average in the coupling's effect on the formation energy.", "The hull is built from a list of measured and predicted phases of these elements, in the same method. Most of those were relaxed by a learned potential and then loosely by DFT, which in a few left the potential's cell as it was.", "Nearly all the compounds of At from which the hull is built are copies of like elements' compounds, so a missing competing phase is likelier than usual.", "Spin–orbit coupling, left out unless a result names it, is strong in At. In our r²SCAN tests it raised four astatides' formation energies by 0.2 eV per At atom, lowered KAtF₄'s by as much, and narrowed the astatides' gaps by up to 0.9 eV.", "Astatine has no stable isotope, so this crystal is radioactive.", "The gap in r²SCAN+rVV10 is typically 20 to 30% too narrow, by our tests.", "With spin–orbit coupling a gap in r²SCAN+rVV10 is usually too narrow, so it needn't be nearer the real one than the gap without."], "structure": {"cell": {"a": 14.161, "b": 4.359, "c": 7.372, "beta": 110.53}, "sites": [["Ca", "4i", 0.2473, 0, 0.2622], ["At", "4i", 0.1026, 0, 0.8156], ["Cl", "4i", 0.348, 0, 0.6538]], "relaxed_in": "r²SCAN+rVV10", "before_relaxation": {"source": "a guess, made by putting other elements into another crystal's structure, with its cell estimated from like compounds, by learned potentials and a fit to DFT's volumes", "space_group": "P-1", "cell": {"a": 4.356, "b": 7.477, "c": 7.895, "alpha": 73.05, "beta": 74.53, "gamma": 89.99}, "sites": [["Ca", "2i", 0.2466, 0.2664, 0.0067], ["At", "2i", 0.115, 0.8313, 0.2782], ["Cl", "2i", 0.3389, 0.6423, 0.8164]]}}, "values": {"formation_energy_eV_per_atom": -2.172, "energy_above_hull_meV_per_atom": 24, "band_gap_eV": 4.01, "gap_is_direct": false, "least_direct_gap_eV": 4.05, "density_g_per_cm3": 4.45, "volume_Å3_per_atom": 35.51, "magnetic_order": "none", "formation_energy_with_spin_orbit_eV_per_atom": -2.095, "band_gap_with_spin_orbit_eV": 3.35, "least_direct_gap_with_spin_orbit_eV": 3.42, "dimensions_of_bonding": 2, "is_polar": false, "nearest_neighbours_Å": {"Ca–Cl": 2.74, "Ca–At": 3.21}, "neighbours": {"Ca": "3 Cl (1 at 2.74 and 2 at 2.75 Å) and 3 At (1 at 3.21 and 2 at 3.23 Å) [CaCl₃At₃ octahedron, angles 83 to 105°]", "At": "3 Ca (1 at 3.21 and 2 at 3.23 Å)", "Cl": "3 Ca (1 at 2.74 and 2 at 2.75 Å)"}, "lowest_mixture_of_other_formulas": [{"formula": "CaAt2", "space_group": "P-3m1", "share_of_atoms": 0.5, "formation_energy_eV_per_atom": -1.583, "structure_is_by_analogy": true}, {"formula": "CaCl2", "space_group": "Pbca", "share_of_atoms": 0.5, "formation_energy_eV_per_atom": -2.808, "structure_is_by_analogy": true}], "energy_above_that_mixture_meV_per_atom": 24}, "notes_on_the_results": {"notes": ["DFT reaches this structure both by itself and after a learned potential has taken the relaxation's first steps. No distortion of lower symmetry was looked for, except any that an order of spins or orbitals brings, so the crystal may be unstable against one.", "The crystal's relaxation began in space group P-1 with 6 atoms in the primitive cell, and ended within 0.03 Å of the higher symmetry of space group C2/m.", "Through its 3 Cl, Ca shares edges with 2 Ca, and corners with 2 Ca (Ca–Cl–Ca 105°). That count leaves out At.", "The strongest bonds, judged by their lengths, form layers, and the shortest contact between those is At–Cl at 4.02 Å.", "The formation energy is relative to fcc Ca, solid At₂ (a calculated form, as the solid has never been made) and Cl₂ molecules.", "The CaCl₂ in the mixture lies 10 meV per atom below a measured form, which is in space group Pnnm (COD 1011280).", "No other structure of this formula was found to lie lower.", "No moments survive from a start with parallel spins.", "The band gap is indirect, from the zone-boundary point k = (1, 0, 0) to a point near k = (0.99, 0.45, −0.5). The least direct gap lies at the zone-boundary point k = (1, 0, 0). Here k is in the reciprocal axes of the conventional cell."]}, "run_times": {"relaxation_and_ground_state": ["The learned potential PET-MAD, first guess at the structure, which DFT may not use (6 atoms): 13 s on 4 vCPUs (AMD EPYC).", "Our DFT code, r²SCAN+rVV10 single point, 3 runs (6 atoms): from 21 s (36 k-points) to 74 s (48 k-points, spin-polarised) on 4 vCPUs (Intel Xeon), summing to 2.7 min.", "Our DFT code, r²SCAN+rVV10 relaxation, unconverged (6 atoms, 48 k-points, 30 steps): 2.4 min on 16 vCPUs (Intel Xeon).", "Our DFT code, r²SCAN+rVV10 relaxation, 3 runs (6 atoms): from 13 s (48 k-points, 2 steps) to 1.9 min (200 k-points, 11 steps) on 16 vCPUs (Intel Xeon), summing to 2.6 min.", "Our DFT code, r²SCAN+rVV10 relaxation (6 atoms, 36 k-points, 12 steps): 1.8 min on 4 vCPUs (AMD EPYC).", "Our DFT code, r²SCAN+rVV10 single point with band energies (6 atoms, 48 k-points, bands at 170 k-points): 15 s on 16 vCPUs (Intel Xeon).", "Our DFT code, r²SCAN+rVV10 single point with band energies, 2 runs (6 atoms, 48 k-points): 19 s (bands at 15 k-points) and 26 s (bands at 60 k-points) on 4 vCPUs (Intel Xeon).", "Our DFT code, r²SCAN+rVV10+SOC single point with band energies, 2 runs (6 atoms, 36 k-points): 28 s (bands at 11 k-points) and 5.0 min (with a search for the band edges over many further k-points) on 16 vCPUs (Intel Xeon).", "Together these used 3.2 vCPU-hours."]}}